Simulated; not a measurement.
{"formula": "Mg14ZnBi", "space_group": "Amm2", "property": "optical response and colour of a metal", "method": {"name": "r²SCAN", "program": "dft", "known_error": "In our tests on 21 metals, its reflectance near 633 nm missed the measured one by 4 percentage points in the median, but by 19 to 28 in copper, TiN and AuAl₂, and in an earlier test by 38 in VN."}, "notes": ["The spectrum is that of independent particles, without local fields or spin–orbit coupling. The free electrons' damping isn't calculated, but taken as 0.1 eV. The transitions between bands are smeared by 0.1 eV, and their lifetimes, which would smooth peaks and dips, are left out.", "A reflectance is a flat surface's at normal incidence, and the colour is that of its mirror reflection in daylight. They and ε are means over polarisations. The film is free-standing and has that mean ε, and the sunlight is AM1.5G. The sphere is far smaller than the wavelength, and a value for a range is a mean over photon energy.", "The lowest plasmon is taken as the first energy at which ε₁ rises through zero with an ε₂ under 2, or under 5 if that zero is sharp. The strongest peak of energy loss can lie far higher. Over 8 eV ε₁ often grazes zero, so the plasmon can be many eV wide, and another zero could have counted. Its energy hasn't been tested against measurement."], "caution": "The crystal's structure or ground state is in some doubt; see the notes after the results.", "values": {"unscreened_plasma_energy_of_free_electrons_eV": 4.73, "least_unscreened_plasma_energy_over_polarisations_eV": 4.48, "polarisation_of_plasmon_and_onset": "none, as they are those of the mean ε", "lowest_plasmon_eV": 11.34, "interband_onset_eV": null, "reflectance_percent": {"450 nm": 87, "550 nm": 86, "633 nm": 86, "650 nm": 86}, "permittivity_at_633_nm": {"ε1": -31, "ε2": 16}, "interband_ε2": {"0.5 eV": 182, "0.75 eV": 117, "1 eV": 83, "1.25 eV": 50, "1.5 eV": 30, "2 eV": 15, "3 eV": 4.0, "5 eV": 0.9}, "plasmonic_quality_−ε1/ε2_at_633_nm": 2.0, "colour_CIELAB": {"L*": 94, "a*": 0, "b*": -1, "C*": 1}, "sunlight_absorbed_by_an_opaque_piece_percent": 14, "daylight_through_a_10_nm_film_percent": 19, "width_of_hyperbolic_range_eV": 0.0, "absorption_of_a_small_sphere_in_water_um2_per_um3": {"400 to 700 nm": 6.0, "700 to 1350 nm": 1.4}, "mean_interband_ε2_from_800_to_2500_nm": 85}, "structure": {"cell": {"a": 10.222, "b": 6.451, "c": 10.899}, "sites": [["Mg", "2a", 0, 0, 0], ["Mg", "2a", 0, 0, 0.4987], ["Mg", "4c", 0.2452, 0, 0.6713], ["Mg", "4c", 0.2545, 0, 0.1686], ["Mg", "4d", 0, 0.2485, 0.2511], ["Mg", "4e", 0.5, 0.2486, 0.749], ["Mg", "8f", 0.2547, 0.2418, 0.92], ["Zn", "2b", 0.5, 0, 0.0069], ["Bi", "2b", 0.5, 0, 0.501]], "relaxed_in": "r²SCAN", "starting_structure": "a calculated one from the Alexandria database"}, "ground_state": {"method": "r²SCAN", "program": "dft", "energy_above_hull_meV_per_atom": 64, "magnetic_order": "none"}, "notes_on_the_results": {"notes": ["The free electrons' plasma energy is 4.73 eV (4.8 along a, 4.5 along b and 4.9 along c). With the transitions between bands, the lowest plasmon lies at 11.34 eV, where the mean ε₁ rises through zero and ε₂, with the free electrons' part, is 0.12.", "The mean ε₂ of the transitions between bands is already over 1 at 0.3 eV, the lowest energy that is looked at, so no onset is given. A clear window, in which it stays under 1 just above the plasmon, is looked for only where the plasmon lies under 5 eV.", "The absorption of a small sphere of it in water has no strong, clear peak between 0.5 and 5 eV, but rises to 285 μm² per μm³ by 5 eV. The sphere's plasmon needs ε₁ near −3.5 and a small ε₂.", "The remaining notes are on the crystal's structure and ground state.", "Another structure of this formula, one from the Materials Project in space group P-6m2, lies 9 meV per atom below the crystal."]}, "run_times": {"this_property": ["r²SCAN single point with independent-particle optics (16 atoms, 180 k-points, 190 bands, k·p interpolation between the k-points): 96 s on 16 vCPUs (AMD EPYC)."]}}